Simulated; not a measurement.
{"material": "amorphous SiO₂/largely crystalline HfO₂ with an oxide layer of 50% Dy and 50% Pa", "family": "dipole layers between amorphous silica and largely crystalline hafnia", "design": {"dopant": "Dy", "codopant": "Pa", "share": 50}, "added_cations_1e14_per_cm2": {"Dy": 3.63, "Pa": 3.63}, "method": "Learned potentials made this structure. NEP89 quenched the two films, and PET-MAD relaxed them, and then, with every mass set to 25 u, melted the middle of the stack at 5000 K, held it at 3200 K for 4.5 ps, cooled it to 1400 K in 9 ps and then to 100 K, and relaxed it. r²SCAN in our DFT code at 500 eV (PAW, Γ point, dipole correction) then relaxed it for up to 12 steps, towards 0.12 eV/Å. Atoms tagged 0 stayed where the potentials put them, and those tagged 2 moved as one body. The undoped stacks' and crystalline oxides' values were calculated beforehand in our DFT code, with the same PAW files. A threshold shift is the vacuum step of a blank, which is the same stack with a layer of HfO₂, less this stack's. The learned potential is poor for open 4f shells, so it melted Y in place of Dy, and only the DFT relaxation tells the two apart. There Dy is trivalent, with its 4f electrons held in the core, so their levels are left out of the gap.", "check_against_measurements": "This method missed its check: for six elements, differences between mean shifts were 0.32 V off, where 0.25 was allowed and predicting no change gives 0.44. That supports a large change's direction, and not its size. The other quantities are unchecked. Measured with Dy alone, in other stacks: about −0.25 V from a 1 nm cap, of which an unknown share reached the interface (Van Elshocht et al., Journal of Vacuum Science and Technology B 27, 209, 2009). No measured shift was compared for Pa.", "limits": "There is no silicon channel, gate metal or fixed charge, and the layer was put at the interface by hand. The potentials have no explicit long-range electrostatics. PET-MAD's energies favour large dipoles more than r²SCAN's do, so it probably exaggerates differences between layers. The slab's free faces can set its gap. The melt's height is fixed by an assumed volume for each oxide, which the added thickness mostly repeats.", "note": "This is one small glass. Its step scatters from glass to glass by 0.6 to 1.2 V, depending on the layer, so only the mean of many is a prediction. A state's shares are as our DFT code divides it among the atoms, and another division would give other shares.", "caution": "Some of these results are doubtful; see the notes after them.", "zero_of_the_shifts": "The blank only adds HfO₂ to HfO₂, which should shift nothing, yet its vacuum step lies 0.26 ± 0.05 V from that of the stack with no layer, for an unknown cause. So the zero of these shifts is unsure by about that much, and those from the blank were mostly more negative than the measured ones. This layer's mean shift is negative from the blank and positive from the stack with no layer, so the calculation doesn't show which way it moves a threshold.", "threshold_shift_of_all_cells_V": {"mean": -0.192, "standard_error": 0.068, "cells": 128, "mean_from_the_stack_with_no_layer": 0.073}, "r2SCAN": {"vacuum_step_hafnia_less_silica_eV": -0.835, "slab_gap_eV": 3.088, "highest_filled_state_shares": {"O": 0.95, "Si": 0.0, "Hf": 0.03, "Dy": 0.0, "Pa": 0.02}, "lowest_empty_state_shares": {"O": 0.13, "Si": 0.0, "Hf": 0.04, "Dy": 0.0, "Pa": 0.83}, "threshold_shift_V": -1.168, "largest_force_left_eV_per_angstrom": 0.067, "dopants": {"Dy": {"effective_coordination_number": 5.08, "oxygen_bond_angstrom": 2.275, "share_of_its_oxygens_on_Si": 0.58, "share_of_its_oxygens_on_Hf": 0.47}, "Pa": {"effective_coordination_number": 5.59, "oxygen_bond_angstrom": 2.185, "share_of_its_oxygens_on_Si": 0.05, "share_of_its_oxygens_on_Hf": 0.75}}, "Si_O_Si_bridges": 44, "oxygens_on_one_Si": 9, "O_O_bonds": 0}, "structure_from_the_learned_potentials": {"cell_angstrom": [10.5, 10.5, 30.0], "elements": "O O Si O Si Si Si O O O O Si O O O O O O O Si O Si O Si O Si Si O O Si O Si O O O O O Si O O Si O Si Si O O Si O O O O Si Si O O O Si O Si O O O O O O O O Si O Si Si O Hf O O Hf O Hf O O Hf O Hf O O O O O Hf Hf O O Hf O O O O Hf O O Hf O O O O O O O Hf Hf O O O O Hf O Hf O Hf Hf O O Hf Hf Hf O O Hf O O Hf O Hf O O O O Hf O Hf O O O O O O Dy O O O O O Pa Dy O O Dy Pa Pa Dy O O O O O O O Pa", "tags": "011100011011011010010101011011011011110001000101111110110001100010011101221111111222212112211211212112111122122121222221122211212222211122112121111111111111111111111111", "positions_angstrom": [[1.367, 3.552, 9.133], [0.426, 5.394, 11.104], [6.858, 4.95, 9.648], [6.161, 6.11, 10.52], [2.68, 0.043, 7.338], [1.785, 3.06, 7.637], [7.221, 2.867, 6.022], [4.254, 9.734, 13.145], [6.065, 10.093, 11.23], [1.906, 1.447, 7.57], [7.676, 1.574, 10.578], [4.965, 9.117, 11.872], [5.672, 4.278, 8.725], [10.45, 9.865, 14.491], [5.702, 7.772, 12.398], [3.459, 10.0, 8.684], [9.119, 5.723, 13.022], [0.466, 3.497, 6.712], [2.461, 7.602, 8.664], [3.614, 5.91, 15.241], [6.526, 1.433, 5.621], [0.892, 8.944, 13.567], [8.234, 2.994, 7.374], [7.472, 10.482, 10.53], [9.153, 5.465, 6.644], [5.592, 6.232, 11.998], [7.853, 6.148, 14.034], [6.089, 9.77, 6.855], [8.93, 10.019, 11.057], [3.926, 9.021, 14.604], [8.081, 5.749, 8.962], [10.241, 9.142, 10.85], [2.745, 5.145, 13.966], [5.876, 3.805, 6.235], [3.643, 10.163, 15.748], [7.996, 9.922, 15.973], [6.54, 5.55, 13.192], [0.865, 3.849, 10.699], [10.291, 7.312, 7.957], [7.688, 7.738, 7.432], [4.943, 3.433, 7.546], [4.394, 1.088, 17.809], [8.811, 6.591, 7.765], [9.366, 3.856, 6.492], [3.839, 0.305, 6.19], [3.85, 8.564, 10.813], [5.399, 0.698, 6.587], [2.144, 3.671, 11.732], [10.032, 2.95, 11.056], [8.146, 2.681, 13.014], [0.799, 9.499, 12.023], [10.161, 6.499, 12.011], [8.391, 2.784, 11.396], [5.242, 8.067, 8.645], [4.807, 4.862, 15.604], [5.768, 9.289, 15.1], [3.756, 8.474, 9.216], [8.5, 3.417, 5.102], [6.584, 8.789, 8.022], [4.44, 3.23, 13.119], [0.489, 7.279, 13.219], [1.533, 9.385, 7.042], [3.312, 3.668, 7.335], [7.314, 9.8, 9.071], [7.974, 1.528, 20.755], [0.505, 9.265, 9.434], [5.182, 1.82, 7.777], [7.324, 9.234, 14.611], [7.865, 7.736, 14.231], [3.364, 4.294, 12.65], [1.046, 8.33, 8.22], [9.65, 7.615, 10.998], [8.382, 9.545, 23.363], [4.884, 0.481, 24.89], [9.462, 7.885, 18.422], [2.78, 10.221, 17.574], [1.322, 8.995, 21.303], [3.19, 8.488, 20.716], [8.753, 6.739, 20.95], [4.763, 9.645, 21.298], [9.98, 4.994, 20.302], [10.13, 5.413, 23.082], [1.378, 4.294, 23.367], [3.132, 0.157, 23.079], [3.131, 5.404, 23.072], [9.414, 1.641, 16.702], [10.132, 0.162, 23.071], [0.247, 3.544, 15.446], [1.105, 6.947, 17.931], [6.632, 6.88, 24.464], [1.38, 0.479, 24.892], [2.337, 6.144, 16.235], [6.69, 10.343, 20.411], [1.378, 2.921, 24.842], [5.111, 4.373, 21.229], [6.829, 5.886, 19.128], [4.877, 2.923, 24.845], [8.462, 6.358, 17.368], [3.13, 2.879, 22.885], [5.385, 1.495, 20.788], [6.63, 3.074, 20.581], [8.379, 5.733, 24.898], [1.48, 4.872, 18.549], [1.3, 4.5, 21.278], [10.228, 6.567, 16.394], [3.245, 2.906, 19.655], [10.131, 8.136, 22.885], [6.631, 8.134, 22.881], [6.754, 6.588, 21.024], [10.132, 6.883, 24.47], [4.881, 5.731, 24.887], [0.621, 6.737, 19.985], [10.132, 2.886, 22.884], [8.22, 4.3, 21.227], [3.132, 6.878, 24.46], [3.131, 8.13, 22.876], [10.133, 1.629, 24.465], [6.633, 0.162, 23.074], [6.632, 1.627, 24.469], [3.306, 1.31, 20.869], [10.288, 2.886, 19.668], [8.383, 0.48, 24.891], [1.381, 9.544, 23.363], [3.132, 1.628, 24.47], [9.966, 8.389, 20.562], [1.266, 1.022, 17.598], [8.381, 8.175, 24.837], [10.052, 1.347, 20.882], [4.881, 8.172, 24.834], [8.383, 2.921, 24.839], [4.881, 4.29, 23.366], [6.632, 5.409, 23.075], [8.382, 4.296, 23.369], [2.891, 7.426, 18.976], [6.971, 0.053, 18.474], [10.107, 10.304, 19.61], [1.384, 8.173, 24.836], [4.883, 9.544, 23.363], [6.226, 3.203, 18.613], [5.904, 0.109, 16.784], [1.384, 5.732, 24.893], [1.437, 1.34, 21.423], [6.626, 2.882, 22.888], [9.313, 4.89, 18.407], [4.544, 6.849, 20.754], [7.976, 5.306, 15.394], [6.18, 3.449, 14.286], [6.817, 7.385, 16.923], [7.674, 10.322, 13.506], [7.568, 4.027, 10.762], [4.674, 9.084, 17.767], [4.141, 5.538, 11.927], [0.421, 2.998, 17.443], [9.83, 10.038, 17.451], [1.292, 8.865, 17.337], [4.25, 5.209, 18.43], [9.064, 1.089, 14.525], [5.31, 7.224, 18.298], [4.534, 3.184, 17.446], [0.64, 5.509, 14.82], [6.079, 1.944, 15.836], [2.305, 8.683, 14.216], [4.249, 7.371, 14.917], [6.529, 8.278, 19.946], [2.722, 3.134, 16.706], [8.386, 9.514, 21.325], [2.942, 10.258, 19.634], [3.052, 5.01, 20.14]]}, "structure_after_r2SCAN": {"cell_angstrom": [10.5, 10.5, 30.0], "elements": "O O Si O Si Si Si O O O O Si O O O O O O O Si O Si O Si O Si Si O O Si O Si O O O O O Si O O Si O Si Si O O Si O O O O Si Si O O O Si O Si O O O O O O O O Si O Si Si O Hf O O Hf O Hf O O Hf O Hf O O O O O Hf Hf O O Hf O O O O Hf O O Hf O O O O O O O Hf Hf O O O O Hf O Hf O Hf Hf O O Hf Hf Hf O O Hf O O Hf O Hf O O O O Hf O Hf O O O O O O Dy O O O O O Pa Dy O O Dy Pa Pa Dy O O O O O O O Pa", "tags": "011100011011011010010101011011011011110001000101111110110001100010011101221111111222212112211211212112111122122121222221122211212222211122112121111111111111111111111111", "positions_angstrom": [[1.367, 3.552, 9.133], [0.492, 5.188, 11.175], [6.895, 4.887, 9.636], [6.184, 6.018, 10.525], [2.68, 0.043, 7.338], [1.785, 3.06, 7.637], [7.221, 2.867, 6.022], [4.223, 9.529, 13.168], [6.091, 9.861, 11.271], [1.906, 1.447, 7.57], [7.651, 1.422, 10.603], [4.937, 8.936, 11.889], [5.672, 4.278, 8.725], [10.47, 9.465, 14.594], [5.536, 7.522, 12.422], [3.459, 10.0, 8.684], [9.03, 5.392, 12.866], [0.466, 3.497, 6.712], [2.461, 7.602, 8.664], [3.506, 5.419, 15.132], [6.526, 1.433, 5.621], [0.868, 8.573, 13.589], [8.234, 2.994, 7.374], [7.474, 10.331, 10.579], [9.153, 5.465, 6.644], [5.488, 5.999, 11.95], [7.76, 5.749, 13.896], [6.089, 9.77, 6.855], [8.93, 9.832, 11.068], [3.928, 8.572, 14.511], [8.081, 5.749, 8.962], [10.251, 8.971, 10.85], [2.702, 4.696, 13.821], [5.876, 3.805, 6.235], [3.637, 9.632, 15.716], [7.887, 9.415, 15.95], [6.406, 5.232, 13.094], [0.858, 3.662, 10.692], [10.291, 7.312, 7.957], [7.688, 7.738, 7.432], [4.943, 3.433, 7.546], [4.229, 0.473, 17.725], [8.811, 6.591, 7.765], [9.366, 3.856, 6.492], [3.839, 0.305, 6.19], [3.806, 8.5, 10.804], [5.399, 0.698, 6.587], [2.142, 3.313, 11.647], [10.014, 2.778, 11.03], [8.117, 2.471, 12.982], [0.761, 9.229, 12.082], [10.114, 6.276, 11.987], [8.377, 2.642, 11.377], [5.242, 8.067, 8.645], [4.688, 4.372, 15.56], [5.728, 8.764, 14.964], [3.756, 8.474, 9.216], [8.5, 3.417, 5.102], [6.584, 8.789, 8.022], [4.522, 2.93, 12.922], [0.369, 6.963, 13.271], [1.533, 9.385, 7.042], [3.312, 3.668, 7.335], [7.314, 9.8, 9.071], [7.781, 0.692, 20.651], [0.505, 9.265, 9.434], [5.182, 1.82, 7.777], [7.309, 8.824, 14.535], [7.861, 7.328, 14.135], [3.389, 3.948, 12.495], [1.046, 8.33, 8.22], [9.711, 7.414, 10.938], [8.192, 8.686, 23.157], [4.694, -0.378, 24.684], [9.386, 7.145, 18.217], [2.664, 9.533, 17.491], [1.146, 8.197, 21.1], [3.023, 7.741, 20.532], [8.578, 5.93, 20.709], [4.655, 8.732, 21.127], [9.806, 4.211, 20.108], [9.94, 4.554, 22.876], [1.188, 3.435, 23.161], [2.942, -0.702, 22.873], [2.94, 4.545, 22.866], [9.342, 1.024, 16.655], [9.942, -0.697, 22.865], [0.001, 2.834, 15.185], [0.948, 6.234, 17.754], [6.442, 6.021, 24.258], [1.19, -0.38, 24.686], [2.189, 5.544, 16.075], [6.484, 9.495, 20.296], [1.188, 2.062, 24.635], [4.917, 3.55, 21.036], [6.688, 5.141, 18.834], [4.687, 2.064, 24.639], [8.32, 5.656, 17.214], [2.94, 2.019, 22.679], [5.147, 0.656, 20.652], [6.433, 2.207, 20.418], [8.189, 4.874, 24.692], [1.305, 4.154, 18.346], [1.134, 3.693, 21.081], [10.104, 5.785, 16.205], [3.005, 2.235, 19.44], [9.941, 7.277, 22.678], [6.441, 7.275, 22.675], [6.592, 5.727, 20.807], [9.942, 6.024, 24.264], [4.691, 4.872, 24.68], [0.473, 5.948, 19.824], [9.942, 2.027, 22.678], [7.994, 3.514, 21.005], [2.942, 6.019, 24.254], [2.941, 7.271, 22.67], [9.943, 0.77, 24.259], [6.443, -0.698, 22.868], [6.442, 0.768, 24.263], [3.068, 0.692, 20.689], [10.115, 2.13, 19.48], [8.192, -0.38, 24.685], [1.191, 8.685, 23.157], [2.942, 0.768, 24.263], [9.797, 7.606, 20.368], [1.138, 0.316, 17.521], [8.191, 7.316, 24.631], [9.86, 0.599, 20.688], [4.69, 7.313, 24.628], [8.193, 2.062, 24.633], [4.691, 3.43, 23.16], [6.442, 4.55, 22.869], [8.192, 3.437, 23.163], [2.737, 6.67, 18.815], [6.767, -0.632, 18.396], [9.918, 9.528, 19.451], [1.194, 7.314, 24.63], [4.693, 8.684, 23.157], [6.041, 2.444, 18.488], [5.76, -0.488, 16.706], [1.193, 4.873, 24.687], [1.225, 0.527, 21.28], [6.436, 2.023, 22.682], [9.173, 4.155, 18.208], [4.384, 6.041, 20.535], [7.804, 4.771, 15.175], [6.18, 3.048, 14.236], [6.728, 6.772, 16.768], [7.703, 9.968, 13.5], [7.611, 3.894, 10.681], [4.554, 8.408, 17.678], [4.068, 5.256, 11.776], [0.387, 2.331, 17.289], [9.778, 9.366, 17.271], [1.206, 8.157, 17.176], [4.065, 4.467, 18.301], [9.144, 0.762, 14.5], [5.18, 6.5, 18.075], [4.375, 2.517, 17.265], [0.522, 4.804, 14.601], [5.872, 1.456, 15.758], [2.331, 8.265, 14.074], [4.155, 6.883, 14.869], [6.356, 7.443, 19.716], [2.485, 2.462, 16.513], [8.185, 8.644, 21.127], [2.815, 9.543, 19.532], [2.879, 4.327, 20.002]]}, "notes_on_the_results": {"known_limit": "Where our DFT code holds a lanthanide's 4f shell in the core, it uses pslibrary's PAW files with an added f projector. That projector was set by agreement with VASP, so a repeat in VASP isn't wholly independent. "}, "run_times": ["melt and quench of 2 cells with the learned potential PET-MAD, 64 runs (168 atoms): 2,068 to 5,717 s each on 4 vCPUs (AMD EPYC, Intel Xeon).", "r²SCAN relaxation in our DFT code, 128 runs (168 atoms): 324 to 1,745 s each on 16 vCPUs (AMD EPYC, Intel Xeon).", "HSE06 single point in our DFT code, 4 runs (168 atoms): 558 to 1,203 s each on 16 vCPUs (AMD EPYC, Intel Xeon)."]}